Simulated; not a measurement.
{"material": "amorphous Al₆₆Si₃₄ oxide", "family": "amorphous high-κ oxides", "design": {"base": "Al", "second": "Si", "second_percent": 34, "third": null, "third_percent": 0, "fourth": null, "fourth_percent": 0, "nitrogen": 0}, "nominal_atomic_percent": {"Al": 24.72, "O": 62.55, "Si": 12.73}, "method": "One cell of this glass, which learned potentials quenched from the melt and DFT then relaxed. One cell's values scatter about the glass's. Springs kept the hot anions from pairing. So fast a quench leaves more disorder than a real glass has, and the composition may really crystallise or unmix. VASP then calculated the cells in r²SCAN+rVV10 at one k-point, without spin. A cell counts as relaxed if no force is over 0.15 eV/Å. A learned potential proposes how the ions follow a strain or a field, and directions in which it slides are pinned. That can leave one cell's modulus a fifth too high. The moduli are Voigt's averages, an upper bound. Neighbours are counted within 1.32 times the cation's usual distance to its three nearest anions, and their means are over the cations. The mean bond length averages each kind of bond's median. The formation energy is from the elements' crystals and molecules, whose runs had their own cutoff and k-meshes, with no correction. The electrons' responses are plain r²SCAN's. The spectrum is of independent electrons on a finer mesh, with the empty bands raised by HSE06's shift. Tauc's line is fitted where α is 30,000 to 200,000 per cm, and no gap is given where it ends well below the cells' lowest transitions. The index is at 633 nm, from ε∞ in a finite field, with that spectrum's dispersion.", "check_against_measurements": {"summary": "Against measurements on dense films and bulk glasses of oxides and oxynitrides, this method's mean error, and its root-mean-square error in a change, were: density 1% low and 5% (45 cases); Young's modulus 18% low and 21% (29 cases); index 1% high and 3% (34 cases); dielectric constant κ 3% low and 37% (76 cases); Tauc gap 13% low and 23% (31 cases, and 1 with no value). Over amorphous materials of all sorts, they were 1% high and 2% for 50 bond lengths, and 1% high and 13% for 53 coordination numbers. No formation energy or thermal conductivity was compared.", "properties": {"density": {"bar": "met", "least_change_taken_as_resolved": "12%"}, "Young's modulus": {"bar": "missed, with an error in a change of 21% (23% among films), against a bar of 11% and 64% for predicting no change", "least_change_taken_as_resolved": "26%"}, "refractive index": {"bar": "missed, with an error in a change of 4.1% among films, against a bar of 3.5% and 19% for predicting no change", "least_change_taken_as_resolved": "7%"}, "dielectric constant κ": {"bar": "missed, with an error in a change of 37% (45% among films), against a bar of 15% and 90% for predicting no change", "least_change_taken_as_resolved": "57%"}, "Tauc gap": {"bar": "missed, with an error in a change of 23%, against a bar of 9% and 39% for predicting no change", "least_change_taken_as_resolved": "26%"}, "mean bond length": {"bar": "missed, with an error in a change of 2.7% among films, against a bar of 2% and 22% for predicting no change", "least_change_taken_as_resolved": "4%"}, "mean coordination number": {"bar": "missed, with an error in a change of 13% (15% among films), against a bar of 10% and 69% for predicting no change", "least_change_taken_as_resolved": "17%"}}}, "atoms_in_the_cell": {"Al": 24, "O": 60, "Si": 12}, "density_g_per_cm3": 2.981, "youngs_modulus_gpa": 137.42, "mean_coordination": 4.389, "mean_bond_length_angstrom": 1.761, "formation_energy_ev_per_atom": -3.087, "static_dielectric_constant": 7.287, "refractive_index": 1.635, "tauc_gap_ev": 6.091, "bulk_modulus_gpa": 94.582, "shear_modulus_gpa": 54.625, "electronic_dielectric_constant": 2.638, "hse06_gap_between_levels_at_gamma_ev": 5.382, "failures": [], "structure_from_the_learned_potential": {"cubic_cell_side_angstrom": 10.281, "positions_angstrom": {"Al": [[6.859, 8.698, 2.175], [0.64, 4.779, 0.818], [2.679, 9.633, 1.892], [5.987, 5.163, 5.679], [0.769, 4.495, 6.463], [2.748, 10.081, 9.294], [2.16, 2.18, 1.207], [1.655, 3.222, 8.758], [2.647, 1.315, 6.796], [7.061, 3.512, 3.277], [4.91, 7.76, 4.789], [0.152, 0.52, 8.76], [9.291, 5.725, 8.565], [7.804, 5.0, 0.523], [1.108, 0.542, 3.958], [9.751, 9.538, 6.024], [2.198, 5.905, 8.748], [8.414, 0.472, 3.204], [8.256, 1.781, 7.492], [10.093, 8.189, 2.788], [5.787, 2.111, 6.144], [6.191, 4.129, 8.559], [2.966, 5.902, 4.529], [3.504, 4.056, 6.993]], "O": [[5.654, 7.592, 3.056], [7.089, 0.759, 6.44], [9.72, 0.167, 4.443], [6.62, 0.01, 3.08], [9.032, 3.038, 6.5], [2.357, 5.318, 6.157], [8.534, 4.628, 4.269], [5.534, 4.7, 2.56], [1.752, 3.063, 6.967], [9.641, 7.405, 8.798], [5.057, 1.268, 4.783], [7.109, 6.447, 1.346], [1.08, 9.3, 9.237], [8.258, 2.201, 3.963], [0.713, 4.546, 2.491], [9.645, 0.538, 7.227], [0.669, 4.885, 8.323], [9.48, 5.292, 0.092], [5.179, 4.833, 7.229], [8.268, 8.702, 6.254], [5.704, 8.872, 5.757], [4.438, 0.045, 9.561], [7.247, 6.351, 5.496], [2.921, 8.322, 0.816], [4.42, 6.278, 0.999], [9.65, 5.675, 6.41], [8.527, 8.976, 2.623], [5.739, 2.294, 2.428], [2.844, 4.169, 3.992], [0.091, 7.815, 1.09], [9.153, 9.788, 9.901], [0.885, 8.595, 6.247], [1.265, 9.377, 2.948], [6.524, 9.248, 8.26], [7.811, 3.801, 1.741], [4.019, 0.077, 2.697], [2.228, 0.549, 0.691], [5.78, 3.916, 0.005], [8.897, 1.151, 1.644], [9.152, 1.846, 9.238], [4.717, 6.0, 4.827], [0.431, 3.492, 4.815], [6.877, 0.901, 10.054], [7.609, 5.131, 8.901], [1.948, 5.949, 0.283], [6.296, 3.562, 5.022], [1.454, 2.047, 2.88], [3.583, 3.13, 1.284], [2.62, 6.67, 2.911], [9.657, 7.048, 4.082], [4.126, 2.368, 6.883], [1.153, 3.194, 0.17], [6.707, 2.704, 7.716], [2.017, 0.881, 5.296], [1.79, 1.363, 8.608], [3.19, 7.866, 5.326], [3.082, 4.36, 8.708], [2.597, 7.351, 7.948], [2.977, 9.822, 7.391], [6.218, 8.854, 0.601]], "Si": [[8.786, 6.123, 5.067], [10.12, 8.414, 9.92], [5.247, 0.902, 3.285], [5.112, 3.483, 1.413], [8.434, 0.932, 0.159], [9.069, 3.223, 4.923], [1.46, 3.599, 3.516], [6.89, 9.398, 6.678], [2.921, 6.809, 1.34], [2.407, 8.407, 6.703], [5.95, 9.855, 9.663], [5.668, 6.266, 2.011]]}}, "structure_relaxed_by_dft": {"cubic_cell_side_angstrom": 10.27, "positions_angstrom": {"Al": [[6.86, 8.688, 2.183], [0.632, 4.769, 0.825], [2.678, 9.615, 1.887], [5.973, 5.165, 5.666], [0.758, 4.482, 6.456], [2.748, 10.073, 9.279], [2.153, 2.171, 1.204], [1.65, 3.219, 8.751], [2.645, 1.324, 6.788], [7.052, 3.509, 3.276], [4.892, 7.763, 4.77], [0.156, 0.53, 8.753], [9.274, 5.719, 8.563], [7.792, 4.98, 0.519], [1.111, 0.544, 3.955], [9.741, 9.534, 6.02], [2.187, 5.901, 8.74], [8.409, 0.47, 3.206], [8.249, 1.788, 7.489], [10.095, 8.175, 2.783], [5.783, 2.114, 6.139], [6.174, 4.133, 8.548], [2.959, 5.891, 4.523], [3.495, 4.059, 6.979]], "O": [[5.647, 7.586, 3.049], [7.082, 0.761, 6.442], [9.714, 0.176, 4.445], [6.619, 0.01, 3.076], [9.037, 3.041, 6.499], [2.345, 5.316, 6.143], [8.521, 4.619, 4.254], [5.528, 4.688, 2.565], [1.748, 3.059, 6.962], [9.619, 7.401, 8.784], [5.056, 1.264, 4.786], [7.103, 6.428, 1.344], [1.082, 9.294, 9.219], [8.241, 2.191, 3.963], [0.722, 4.537, 2.494], [9.632, 0.544, 7.222], [0.661, 4.879, 8.314], [9.466, 5.284, 0.096], [5.167, 4.836, 7.216], [8.262, 8.694, 6.237], [5.696, 8.862, 5.745], [4.436, 0.045, 9.552], [7.234, 6.346, 5.47], [2.922, 8.305, 0.815], [4.409, 6.255, 0.999], [9.63, 5.661, 6.401], [8.526, 8.959, 2.639], [5.727, 2.284, 2.428], [2.858, 4.15, 3.997], [0.098, 7.811, 1.089], [9.151, 9.796, 9.887], [0.882, 8.59, 6.241], [1.266, 9.366, 2.948], [6.522, 9.228, 8.254], [7.793, 3.77, 1.727], [4.016, 0.065, 2.694], [2.227, 0.542, 0.686], [5.764, 3.915, 10.269], [8.91, 1.146, 1.651], [9.145, 1.861, 9.228], [4.709, 6.001, 4.811], [0.432, 3.493, 4.81], [6.872, 0.908, 10.042], [7.595, 5.127, 8.889], [1.935, 5.935, 0.284], [6.29, 3.561, 5.02], [1.455, 2.037, 2.877], [3.57, 3.129, 1.285], [2.606, 6.655, 2.912], [9.667, 7.025, 4.067], [4.124, 2.374, 6.875], [1.147, 3.189, 0.171], [6.703, 2.714, 7.703], [2.016, 0.896, 5.289], [1.8, 1.365, 8.602], [3.182, 7.865, 5.319], [3.073, 4.36, 8.697], [2.596, 7.348, 7.944], [2.976, 9.821, 7.38], [6.229, 8.843, 0.605]], "Si": [[8.776, 6.117, 5.054], [10.11, 8.41, 9.905], [5.243, 0.895, 3.286], [5.106, 3.475, 1.413], [8.428, 0.95, 0.165], [9.06, 3.216, 4.917], [1.469, 3.586, 3.517], [6.88, 9.387, 6.669], [2.911, 6.792, 1.337], [2.407, 8.403, 6.696], [5.95, 9.841, 9.656], [5.66, 6.255, 2.009]]}}, "run_times": ["melt and quench on the learned potential PET-MAD-S 1.6 (with VASP's single points, to correct its pressure), 4 runs (96 to 104 atoms): 2,760 to 6,846 s each on 4 vCPUs (AMD EPYC, Intel Xeon).", "r²SCAN+rVV10 relaxation in VASP, 6 runs (96 to 104 atoms): 166 to 361 s each on 16 vCPUs (AMD EPYC, Intel Xeon).", "r²SCAN response to a field in VASP, 4 runs (96 to 104 atoms): 445 to 1,262 s each on 16 vCPUs (AMD EPYC, Intel Xeon).", "r²SCAN+rVV10 force constants in VASP, 4 runs (96 to 104 atoms): 507 to 585 s each on 16 vCPUs (AMD EPYC).", "r²SCAN+rVV10 elastic constants in VASP, 6 runs (96 to 104 atoms): 587 to 1,052 s each on 16 vCPUs (AMD EPYC, Intel Xeon).", "HSE06 levels in VASP, 4 runs (96 to 104 atoms): 91 to 320 s each on 16 vCPUs (AMD EPYC, Intel Xeon).", "r²SCAN optical spectrum in VASP, 4 runs (96 to 104 atoms): 332 to 677 s each on 16 vCPUs (AMD EPYC).", "melt and quench on the learned potential PET-MAD-S 1.6, 2 runs (96 atoms): 2,805 to 2,963 s each on 4 vCPUs (Intel Xeon)."]}